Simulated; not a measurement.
{"formula": "CsLaTiS4", "space_group": "P2_12_12_1", "property": "electric field gradients and quadrupole couplings", "method": {"name": "r²SCAN+rVV10", "program": "dft", "known_error": "In our tests on 74 crystals, 83 quadrupole couplings of various elements lay typically 10% from the measured ones, and within 25% four times in five, though small ones can be far off."}, "notes": ["The gradients are for atoms at rest. Vzz is the tensor's principal value of largest size. A coupling is the size of eQVzz/h, for the isotope's tabulated quadrupole moment Q (Stone, IAEA, INDC(NDS)-0833, 2021). A site's number counts its element's sites in the structure's order.", "The remaining notes are on the crystal's structure and ground state.", "The gap in r²SCAN+rVV10 is typically 20 to 30% too narrow, by our tests."], "caution": "Some of these results are doubtful; see the notes after them.", "structure": {"cell": {"a": 6.788, "b": 6.858, "c": 17.837}, "sites": [["Cs", "4a", 0.0184, 0.01, 0.0327], ["La", "4a", 0.2046, 0.0177, 0.7735], ["Ti", "4a", 0.2069, 0.5147, 0.1621], ["S", "4a", 0.0609, 0.0127, 0.4109], ["S", "4a", 0.0718, 0.2467, 0.6425], ["S", "4a", 0.0988, 0.7533, 0.6512], ["S", "4a", 0.1076, 0.5695, 0.2799]], "relaxed_in": "r²SCAN+rVV10", "starting_structure": "a guess, made by putting other elements into another crystal's structure, and relaxing or resizing it with learned potentials"}, "values": {"sites": {"Cs": {"Vzz_1e21_V_per_m2": 5.28, "asymmetry": 0.61, "isotope": "133Cs", "quadrupole_coupling_size_MHz": 0.438, "highest_NQR_line_MHz": 0.09}, "La": {"Vzz_1e21_V_per_m2": 6.31, "asymmetry": 0.63, "Vzz_axis": "at 63° to its shortest bond (to S)", "isotope": "139La", "quadrupole_coupling_size_MHz": 31.4, "highest_NQR_line_MHz": 6.45}, "Ti": {"Vzz_1e21_V_per_m2": -3.26, "asymmetry": 0.84, "isotope": "49Ti", "quadrupole_coupling_size_MHz": 19.5, "highest_NQR_line_MHz": 3.85}, "S1": {"Vzz_1e21_V_per_m2": 1.94, "asymmetry": 0.69, "isotope": "33S", "quadrupole_coupling_size_MHz": 3.26, "highest_NQR_line_MHz": 1.75}, "S2": {"Vzz_1e21_V_per_m2": -2.25, "asymmetry": 0.54, "isotope": "33S", "quadrupole_coupling_size_MHz": 3.78, "highest_NQR_line_MHz": 1.98}, "S3": {"Vzz_1e21_V_per_m2": -0.96, "asymmetry": 0.48, "isotope": "33S", "quadrupole_coupling_size_MHz": 1.6, "highest_NQR_line_MHz": 0.831}, "S4": {"Vzz_1e21_V_per_m2": -1.94, "asymmetry": 0.54, "isotope": "33S", "quadrupole_coupling_size_MHz": 3.25, "highest_NQR_line_MHz": 1.7}}}, "ground_state": {"method": "r²SCAN+rVV10", "program": "dft", "energy_above_hull_meV_per_atom": 4, "magnetic_order": "none"}, "notes_on_the_results": {"notes": ["Where the asymmetry is near 1, Vzz's sign and axis say little."]}, "run_times": {"this_property": ["r²SCAN+rVV10 single point with electric field gradients (28 atoms, 60 k-points): 35 s on 16 vCPUs (Intel Xeon)."]}}